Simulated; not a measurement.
{"material": "amorphous Sn₃₇In₂₇Si₂₂Ga₁₄ oxide", "nominal_atomic_percent": {"Ga": 5.01, "In": 9.66, "O": 64.22, "Si": 7.87, "Sn": 13.24}, "how_its_cells_were_made": "The learned potential PET-MAD-S 1.6 cooled 6 melts of about 98 atoms (starting temperature 3700 to 4200 K) at 81 to 92 K/ps, with its pressure corrected to DFT's, to 45% of their starting temperature, and then to 300 K in a few ps. VASP, in r²SCAN+rVV10 without spin, then relaxed each glass's atoms and volume at 0 K. Springs kept the hot anions from pairing. So fast a quench leaves more disorder than a real glass has, and the composition may really crystallise or unmix.", "cell": "Number 5 of 6. One cell's values scatter about the glass's.", "atoms_in_the_cell": {"Ga": 5, "In": 9, "O": 63, "Si": 8, "Sn": 13}, "structure": {"method": "A learned potential's quench, last relaxed in r²SCAN+rVV10 by our DFT code.", "cubic_cell_side_angstrom": 10.738, "positions_angstrom": {"Ga": [[8.79, 9.21, 8.59], [6.11, 9.18, 6.55], [2.3, 2.07, 9.86], [5.44, 1.64, 7.44], [2.87, 5.41, 4.23]], "In": [[8.89, 0.94, 2.48], [1.27, 4.7, 1.31], [8.85, 6.08, 9.07], [0.12, 10.32, 10.39], [4.62, 1.33, 4.51], [1.77, 5.76, 8.8], [6.83, 6.22, 1.33], [5.56, 4.68, 9.4], [10.71, 2.54, 7.88]], "O": [[1.12, 2.71, 5.88], [9.33, 2.58, 3.76], [0.13, 3.77, 10.7], [6.54, 8.4, 4.94], [1.49, 6.3, 10.72], [0.48, 7.55, 2.38], [2.81, 3.22, 0.54], [5.92, 0.45, 8.89], [8.64, 2.3, 0.7], [2.46, 0.93, 1.44], [8.3, 10.46, 4.19], [6.25, 2.73, 10.28], [2.69, 5.77, 2.44], [6.05, 7.61, 2.68], [8.79, 0.0, 9.68], [1.65, 9.3, 0.7], [7.5, 9.79, 1.84], [8.43, 4.95, 0.07], [4.1, 7.63, 0.69], [1.06, 5.42, 4.88], [3.83, 1.62, 6.46], [7.15, 5.14, 8.12], [4.8, 3.4, 7.95], [2.79, 5.48, 6.98], [1.75, 10.28, 6.92], [9.91, 1.1, 6.47], [8.61, 7.2, 1.99], [2.21, 7.89, 8.01], [10.71, 9.24, 8.54], [4.09, 6.39, 9.0], [7.35, 1.97, 7.47], [0.72, 1.3, 9.41], [5.3, 4.83, 0.75], [1.58, 3.13, 2.83], [0.37, 8.1, 6.19], [4.33, 2.5, 2.59], [6.7, 1.38, 2.14], [2.59, 0.75, 4.1], [5.92, 0.26, 6.05], [10.52, 0.18, 1.57], [0.23, 10.33, 4.06], [9.41, 4.49, 5.48], [7.09, 4.37, 2.66], [4.69, 8.99, 9.25], [9.07, 3.1, 9.07], [1.96, 3.41, 8.45], [3.47, 0.72, 9.49], [4.26, 8.98, 6.05], [2.9, 8.73, 3.02], [9.36, 7.13, 4.27], [3.6, 3.85, 4.84], [7.84, 9.7, 7.12], [10.6, 5.55, 7.91], [10.26, 5.07, 2.66], [6.29, 6.92, 10.16], [8.8, 7.92, 9.8], [5.21, 10.54, 0.6], [5.88, 7.25, 7.18], [3.92, 6.74, 4.9], [8.46, 6.89, 6.88], [6.7, 5.32, 5.45], [6.78, 2.23, 4.86], [5.2, 10.32, 3.27]], "Si": [[4.72, 10.54, 9.79], [1.07, 8.9, 7.39], [9.3, 3.57, 10.67], [6.09, 10.61, 1.93], [9.96, 6.69, 2.78], [4.8, 7.52, 10.01], [7.03, 6.12, 6.8], [2.81, 2.38, 1.98]], "Sn": [[1.07, 0.64, 5.46], [10.23, 6.36, 6.01], [0.17, 3.72, 4.25], [7.96, 0.73, 5.92], [1.54, 10.29, 2.55], [2.28, 7.54, 1.42], [4.66, 8.39, 3.97], [5.98, 3.13, 1.51], [7.82, 8.54, 3.44], [7.67, 1.58, 9.45], [3.14, 3.49, 6.73], [7.72, 3.9, 4.49], [3.82, 7.21, 6.92]]}}, "density": {"method": "The volume that VASP's r²SCAN+rVV10 gave after the learned potential's quench.", "known_error": "It was 4% from the measured density (root mean square) in 45 oxide glasses and dense films.", "g_per_cm3": 5.58}, "thermal_conductivity": {"method": "Calculated by the harmonic theory of Allen and Feldman, in r²SCAN+rVV10 without spin, by our plane-wave PAW DFT code. That relaxed the cell's atoms again at its volume, to 0.003 eV/Å, and found its force constants by perturbation theory, at 500 eV and Γ. They were interpolated to 4×4×4 wavevectors, with the long-ranged forces of the Born charges. A mode's diffusivity sums its couplings to the others by the heat flux, and we gave that sum's delta function a Gaussian's standard deviation of 1.2 meV, which is four spacings of the lower half of the modes. The modes have Bose–Einstein statistics, and the structure is frozen at every temperature. Anharmonicity, the long free paths of sound waves, any electrons' heat and a film's interfaces are left out.", "known_error": "It usually reads low, and it failed its check on films. For about 55 bulk oxide glasses at room temperature, it gave a median 0.8 of the measured value, and 0.65 to 1.1 for eight in ten. About a quarter of those were measured as diffusivities, which we multiplied by our own heat capacities. For 19 oxide and nitride films the median was 0.8 too, but that range was 0.5 to 1.6, and it predicted the changes between one laboratory's films no better than assuming none. In–Zn and In–Ga–Zn oxides read 0.45 to 0.75, and no oxide of Hf or Zr could be checked. Other temperatures are nearly unchecked, and the cold values can be much lower still, as Si₃N₄'s was at 100 K.", "at_300_k_w_per_m_k": 0.668, "along_x_y_and_z_at_300_k_w_per_m_k": [0.656, 0.667, 0.68], "by_temperature_w_per_m_k": {"100 K": 0.375, "150 K": 0.492, "200 K": 0.572, "250 K": 0.628, "300 K": 0.668, "400 K": 0.717, "500 K": 0.746, "600 K": 0.763}}, "dielectric_response": {"method": "Perturbation theory in r²SCAN+rVV10 by our DFT code, on a shifted 2×2×2 mesh, with the ions' part from the harmonic modes at Γ. One soft mode can dominate that part in a cell.", "known_error": "These weren't themselves checked against measurements. In 356 oxide cells both constants were a median 2% above those of a method in VASP, whose static constant erred by about 25% against measured oxides. That one was 1.6 to 1.8 times too high for five of nine films with much La or Zr, and only 0.4 to 0.6 of the four highest measured constants, those of Nb₂O₅, SrTa₂O₆, LaLuO₃ and a bismuth borate.", "electronic_dielectric_constant": 3.7, "static_dielectric_constant": 11.4, "mean_born_charges_e": {"Ga": 2.98, "In": 3.34, "O": -1.96, "Si": 3.31, "Sn": 3.99}}, "run_times": ["r²SCAN+rVV10 relaxation, perturbation theory with a field and Allen–Feldman sums in our DFT code (98 atoms): 459 s on 16 vCPUs (AMD EPYC)."]}